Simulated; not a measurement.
{"formula": "CaSc2O4", "space_group": "Cmcm", "property": "point defect", "of": {"defect": "interstitial Sc"}, "method": {"name": "r²SCAN supercell at one k-point, searched from several starting structures in PBEsol, relaxed in VASP, given its energies by single points in our DFT code, corrected for its size, and set against HSE06's band edges", "program": "VASP 6.6.1 for the supercells' structures, with our DFT code for their energies, our DFT code for the band edges and the permittivity, and pydefect 0.10.1 for the correction", "known_error": "This sort of defect wasn't checked systematically, but donors' levels deeper than 0.1 eV were 0.4 eV from measured ones on average, and anion vacancies' 0.6 eV; formation energies were 0.5 eV off for Schottky and Frenkel pairs, nearly all in halides, and a like calculation of neutral oxygen vacancies was 0.8 eV off. All those tests but the oxygen vacancies' had VASP's energies for the supercells, and not our DFT code's. The cells weren't relaxed again in our DFT code, which would usually change the energies only slightly."}, "notes": ["Charges from +3 to +1 were calculated, in a supercell of 98 atoms whose images lie 10.3 Å apart. There, at one mean-value k-point, away from Γ, VASP relaxed six defect structures with PBEsol, and then, with r²SCAN, the best at each charge that the defect held. A relaxation stops, often at its first step in the second functional, once it is predicted to gain under 4 meV more in the first or 8 meV in the second, and that gain is counted. One that runs out of steps may have up to 50 meV left. The size correction (after Kumagai and Oba) uses a static permittivity of 18 to 23 by axis.", "Where Sc has a partly filled d or f shell, its levels are less sure, since r²SCAN misplaces such a shell.", "Only its likeliest places were calculated, so a lower one may have been missed. Only the nearest neighbours are listed, so longer bonds may be left out. HSE06 often makes so wide a gap too narrow, by a few tenths of an eV or, in the widest, by over 2 eV, so levels may lie further from one edge or both than is given, and one just inside the true gap may be missed. The edges' error also passes into the formation energies of charged states, and of those with a shallow or localised carrier.", "The remaining notes are on the crystal's structure and ground state.", "The gap in r²SCAN is typically 20 to 30% too narrow, by our tests."], "caution": "Some of these results are doubtful; see the notes after them.", "structure": {"cell": {"a": 3.111, "b": 10.277, "c": 10.363}, "sites": [["Ca", "4c", 0, 0.1121, 0.25], ["Sc", "8f", 0, 0.3663, 0.0724], ["O", "4a", 0, 0, 0], ["O", "4c", 0, 0.4505, 0.25], ["O", "8f", 0, 0.2657, 0.61]], "relaxed_in": "r²SCAN", "starting_structure": "a calculated one from the Alexandria database"}, "values": {"host_band_gap_eV": 4.49, "stable_charges": [3, 2], "further_charges_may_be_stable": true, "transition_levels": [{"charges": "+3/+2", "above_valence_band_eV": null, "below_conduction_band_eV": null}], "formation_energy_with_fermi_level_at_valence_band_top_eV": {"+3": -8.09, "+2": null}, "formation_energy_with_fermi_level_in_mid_gap_eV": -1.36, "growth_for_these_energies": {"favours_the_defect": "most", "chemical_potentials_from_elements_at_0_K_eV": {"Sc": 0.0}, "in_equilibrium_with": ["elemental Sc"]}, "opposite_growth": {"chemical_potentials_from_elements_at_0_K_eV": {"Sc": -8.0}, "in_equilibrium_with": ["O₂ gas at 1000 K and 1 bar", "solid CaO from the Materials Project"], "adds_to_formation_energy_eV": 8.0}, "unpaired_electrons": {"+3": 0, "+2": 1}}, "ground_state": {"method": "r²SCAN", "program": "our DFT code", "energy_above_hull_meV_per_atom": 16, "magnetic_order": "none"}, "notes_on_the_results": {"notes": ["Aligned by the mean electrostatic potential, HSE06's valence-band top lies 0.70 eV below r²SCAN's, and its conduction-band bottom 0.46 eV above r²SCAN's, whose gap is 3.32 eV with the supercell's settings. Unless it is said below, a deep level stays put while those edges move, so its depth changes by that edge's shift.", "The formation energies and levels are from single points in our DFT code with r²SCAN, at the same k-point, on the structures that VASP relaxed: the perfect cell's and the defect's at a charge of +3, and also as the trapped electron distorts it. The elements' energies are our DFT code's too, as the chemical potentials are. The structures, the spins, the orbitals that decide which states count, the band masses and the relaxation that follows a capture are VASP's. So are r²SCAN's own gap and band edges above.", "It isn't known whether the defect can turn negative.", "At a charge of +3, it has 4 O at 1.89 to 1.92 Å. At a charge of +2 the defect has the localised electron. 28% of its orbital is on one Sc, with 38% in all on three more Sc nearby. The first Sc's 6 bonds to O, of 1.99 to 2.30 Å, change by between −0.03 and +0.09 Å.", "The following capture's numbers are only for information, and aren't settled, since the energy of one of its two charges isn't. At a charge of +2 the defect can capture a hole from the valence-band top, which frees 4.04 eV. The atoms then move, by 1.3 amu^½ Å in mass-weighted distance, and give 0.80 eV to phonons, so the emission peaks at 3.24 eV. Of that relaxation, 0.34 eV is the correction for the cell's size, mostly for the ions' polarisation beyond it. The motion and its forces are only those within the cell. By the forces that set off that motion, the phonons' mean energy is 66 meV, and so the Huang–Rhys factor is 12. That makes the band 0.54 eV wide at half its height in the cold, and 0.58 eV at 300 K. The two states' parabolas cross 3.3 eV up, which is the classical barrier to capture without light. Any error in HSE06's gap passes into these energies.", "At a charge of +2 the electron is loosely trapped. In our tests such ones came out up to 1.1 eV deeper than in HSE06, so that charge's energy and levels aren't settled. Whether a charge more negative than +2 is stable isn't known, since that turns on an energy that this method can't give.", "These numbers aren't settled, and are only for information. With the Fermi level at the valence-band top, the formation energy came out at −4.05 eV at a charge of +2, 0.32 eV or less at +1 and 4.78 eV or less at 0. A bound isn't a run's energy, but that of the next charge with a weakly bound carrier added. A localised carrier's energy is from an orbital of the distorted cell without it, and moves with its band edge from r²SCAN to HSE06. Counted from the valence-band top, the runs put the level (+3/+2) at 4.04 eV.", "O₂ is taken as no richer than at 1000 K and 1 bar, and all else is at 0 K. With the Fermi level less than 2.70 eV above the valence-band top its energy is below zero, so it would form until it had pushed the Fermi level back.", "The remaining notes are on the crystal's structure and ground state.", "The crystal lies 16 meV per atom above another structure of this formula, a measured one (COD 1528585) in space group Pnma."]}, "run_times": {"this_property": ["Our DFT code, r²SCAN single point (14 atoms, 80 k-points): 13 s on 4 vCPUs (AMD EPYC).", "Our DFT code, HSE06 single point (14 atoms, 48 k-points): 42 s on 16 vCPUs (AMD EPYC).", "Our DFT code, r²SCAN single point with band energies (14 atoms, 108 k-points, bands at 4 k-points): 12 s on 4 vCPUs (AMD EPYC).", "Our DFT code, r²SCAN DFPT Γ-point phonons, permittivity and Born charges with their ground state (14 atoms, 80 k-points, further k-points of its own for the field's response): 26 s on 16 vCPUs (AMD EPYC).", "pydefect, finite-size charge corrections, 14 runs: 2 to 4 s each on 4 vCPUs (AMD EPYC), summing to 42 s.", "Our DFT code, r²SCAN single point, 3 runs (1 k-point): from 37 s (99 atoms, charged cell) to 2.0 min (98 atoms) on 4 vCPUs (Intel Xeon), summing to 3.3 min.", "Our DFT code, r²SCAN single point with band energies (14 atoms, 108 k-points, bands at 17 k-points): 15 s on 4 vCPUs (Intel Xeon).", "Its runs, timed or not, include those on the perfect crystal, and any on an element, but not those behind its hull of competing phases."]}}